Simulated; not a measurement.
{"formula": "Cs2RbAs", "space_group": "P6_3/mmc", "property": "band gap", "method": {"name": "HSE06, without phonons or spin–orbit coupling, but for the values that name the coupling", "program": "dft", "known_error": "In our tests on 27 semiconductors to which it gave under 1 eV, HSE06 missed the measured gap by 0.2 eV on average."}, "values": {"band_gap_eV": 0.49, "gap_type": "indirect", "valence_top_at": "M", "conduction_bottom_at": "Γ", "least_direct_gap_eV": 0.77, "least_direct_gap_at": "Γ", "band_gap_with_spin_orbit_eV": 0.49}, "structure": {"cell": {"a": 6.056, "c": 11.28}, "sites": [["Cs", "4f", "1/3", "2/3", 0.5828], ["Rb", "2b", 0, 0, 0.25], ["As", "2c", "1/3", "2/3", 0.25]], "relaxed_in": "r²SCAN+rVV10", "starting_structure": "a calculated one, made by putting other elements into a structure from the Materials Project or the Crystallography Open Database and relaxing it with the learned potential PET-OMat"}, "ground_state": {"method": "r²SCAN+rVV10", "program": "dft", "energy_above_hull_meV_per_atom": 0, "band_gap_eV": 0.2, "magnetic_order": "none"}, "notes_on_the_results": {"notes": ["Spin–orbit coupling doesn't change the gap in r²SCAN on this structure, and so is taken not to change HSE06's."]}, "run_times": {"this_property": ["HSE06 single point with band energies, 2 runs (8 atoms, 75 k-points): 29 s (bands at 6 k-points) and 43 s (bands at 3 k-points) on 16 vCPUs (Intel Xeon).", "r²SCAN single point, 2 runs (8 atoms): 9 s (32 k-points) and 13 s (144 k-points) on 4 vCPUs (Intel Xeon).", "r²SCAN single point with band energies, 3 runs (8 atoms, 75 k-points): from 13 s (bands at 18 k-points) to 21 s (bands at 56 k-points) on 4 vCPUs (Intel Xeon), summing to 47 s.", "r²SCAN+SOC single point with band energies (8 atoms, 75 k-points, with a search for the band edges over many further k-points): 9 s on 16 vCPUs (Intel Xeon).", "Together these used 26 vCPU-minutes.", "Of these, the runs added for a study of the band edges with spin–orbit coupling (methods run: r²SCAN, r²SCAN+SOC) used 7.0 vCPU-minutes.", "A calculation may also rest on runs that weren't added for it."]}}